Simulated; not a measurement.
{"material": "Zn(0001) on MoN-ended MoN(11−20) (δ-MoN structure)", "family": "metal films on conducting carbides and nitrides", "design": {"metal": "Zn(0001)", "substrate": "MoN(11-20):MoN"}, "interface": "Zn(0001) on MoN-ended MoN(11−20) (δ-MoN structure)", "metal_structure": "hcp", "model": "A clean film on a clean face, at 0 K. It is strained to a common cell with at least six of its atoms to a layer, and never to a smaller one or a multiple of that, even where the two lattices match, so it usually meets the face at many different sites. The work of adhesion is the work to part them, or twice the metal's surface energy if that is less. The contact angle follows from it by the Young–Dupré equation.", "method": "r²SCAN+rVV10 with PAW at 450 eV, in the DFT code. The learned potential PET-MAD searched for the face's reconstruction and the film's placing, and DFT relaxed the lowest that it found, with the ceramic's lower half held and the film's outer layers rigid. There is no dipole correction. Each material's crystal and surface energy, and an insulator's band edges, were calculated once beforehand, and aren't among this design's timed runs.", "check_against_measurements": {"summary": "The work of adhesion was compared with published wetting, mostly read at second hand (Samsonov 1980, Xiao 1996, Nicholas 1998, Frage 2002, and others). Nearly all is of liquid drops, whose works were divided by 0.78, the median ratio of the liquids' measured tensions to the calculated surface energies. Only six pairs on these crystals were scored, too few for a verdict. Changes between Ag, Cu, Co and Ni on TiN were 0.89 J/m² off, against 1.68 for predicting none. The one change of substrate was 2.7 J/m² off, against a single doubtful angle for Co on ZrN, so the least change is supported only for a change of metal. On TiN and TiC, Ag, Cu, Co and Sn came out 0.5 to 1.2 J/m² too high. Pairs that reacted in the laboratory or were disputed were left out, though some are allowed here, such as Co on TiC. The angle was not scored, and the height is unchecked. Those six are all on the rock salt structure. Two that were found later, Cu on Mo₂C and Ag on Ti₂SnC, were missed by 0.1 and 0.2 J/m². The second was calculated to wet fully, so its value is just twice silver's surface energy. The other structures are unchecked, as are films of Sb, Bi and compounds.", "properties": {"work of adhesion": {"bar": "missed, with an error in a change of 1.30 J/m² where at most 0.45 was allowed, on 4 independent changes where 8 were needed", "least_change_taken_as_resolved": "1.5 J/m²"}}}, "warnings": ["This face's ending names its highest atoms, or an ionic crystal's highest cation, which needn't make up its whole outer plane."], "work_of_adhesion_J_per_m2": 1.15, "work_to_part_J_per_m2": 2.02, "work_to_part_before_sides_relax_J_per_m2": 2.55, "work_to_part_by_PET_MAD_J_per_m2": 1.68, "given_back_as_sides_relax_J_per_m2": {"film": 0.22, "ceramic": 0.31}, "contact_angle_degrees": 0, "metal_surface_energy_J_per_m2": 0.58, "ceramic_surface_energy_mean_of_both_faces_J_per_m2": 2.89, "first_layer_above_highest_ceramic_atom_angstrom": 2.17, "first_layer_to_nearest_ceramic_atom": {"Zn–Mo": {"least_angstrom": 2.65, "mean_angstrom": 2.82, "film_atoms": 19, "film_atoms_near_the_least": 16, "near_means_within_angstrom": 0.35}, "Zn–N": {"least_angstrom": 2.03, "mean_angstrom": 2.76, "film_atoms": 19, "film_atoms_near_the_least": 8, "near_means_within_angstrom": 0.35}}, "in_the_top_angstrom_of_a_cell_of_the_bare_face": "4 N and 4 Mo", "area_angstrom2": 111.6, "film_principal_strains": [0.0033, -0.0131], "angle_as_laid_between_film_shortest_in_plane_bond_and_face_shortest_repeat_degrees": 23.8, "k_mesh": [3, 3, 1], "crystals": ["MoN is indexed in P63mc, with a = 5.723 Å, c = 5.630 Å, as DFT relaxed it. It started from the Crystallography Open Database's entry 1532798, which PET-MAD relaxed first."], "structure_relaxed_by_PET_MAD": {"cell_angstrom": [[0.0, -11.26, 0.0], [9.913, -5.63, 0.0], [0.0, 0.0, 28.749]], "elements": ["Mo", "Mo", "Mo", "Mo", "N", "N", "N", "N", "N", "N", "N", "N", "Mo", "Mo", "Mo", "Mo", "Mo", "Mo", "N", "N", "N", "N", "N", "N", "Mo", "Mo", "Mo", "Mo", "N", "N", "Mo", "Mo", "Mo", "Mo", "Mo", "Mo", "N", "N", "N", "N", "N", "N", "N", "N", "Mo", "Mo", "Mo", "Mo", "N", "N", "N", "N", "N", "N", "Mo", "Mo", "Mo", "Mo", "Mo", "Mo", "Mo", "Mo", "N", "N", "Mo", "Mo", "Mo", "Mo", "N", "N", "N", "N", "N", "N", "N", "N", "Mo", "Mo", "Mo", "Mo", "N", "N", "N", "N", "Mo", "Mo", "N", "N", "Mo", "Mo", "Mo", "Mo", "Mo", "Mo", "N", "N", "Zn", "Zn", "Zn", "Zn", "Zn", "Zn", "Zn", "Zn", "Zn", "Zn", "Zn", "Zn", "Zn", "Zn", "Zn", "Zn", "Zn", "Zn", "Zn", "Zn", "Zn", "Zn", "Zn", "Zn", "Zn", "Zn", "Zn", "Zn", "Zn", "Zn", "Zn", "Zn", "Zn", "Zn", "Zn", "Zn", "Zn", "Zn", "Zn", "Zn", "Zn", "Zn", "Zn", "Zn", "Zn", "Zn", "Zn", "Zn", "Zn", "Zn", "Zn", "Zn", "Zn", "Zn", "Zn", "Zn", "Zn", "Zn", "Zn", "Zn", "Zn", "Zn", "Zn", "Zn", "Zn", "Zn", "Zn", "Zn", "Zn", "Zn", "Zn", "Zn", "Zn", "Zn", "Zn", "Zn"], "positions_angstrom": [[2.439, -8.408, 6.731], [2.439, -2.779, 6.731], [7.474, -5.592, 6.731], [7.474, -11.222, 6.731], [5.965, -9.908, 6.703], [5.965, -4.278, 6.703], [3.948, -7.094, 6.704], [3.948, -12.724, 6.704], [7.589, -6.967, 5.5], [7.589, -12.597, 5.5], [2.324, -9.783, 5.5], [2.324, -4.153, 5.5], [2.497, -5.601, 6.699], [2.497, -11.231, 6.699], [7.417, -8.415, 6.699], [7.417, -14.045, 6.699], [5.124, -8.526, 7.994], [5.124, -14.155, 7.994], [3.274, -9.75, 8.051], [3.274, -4.12, 8.051], [6.64, -6.935, 8.051], [6.64, -12.564, 8.051], [0.992, -7.015, 6.776], [0.992, -1.385, 6.776], [0.04, -5.629, 8.04], [0.04, -11.259, 8.04], [9.874, -8.443, 8.04], [9.874, -14.073, 8.04], [8.922, -9.83, 6.777], [8.922, -15.46, 6.777], [4.79, -5.71, 7.994], [4.79, -11.34, 7.994], [7.367, -8.454, 9.38], [7.367, -14.084, 9.38], [2.546, -5.639, 9.38], [2.546, -11.269, 9.38], [0.826, -9.899, 9.497], [0.826, -4.269, 9.497], [9.088, -7.084, 9.497], [9.088, -12.714, 9.497], [4.131, -7.084, 9.498], [4.131, -12.714, 9.498], [5.782, -9.899, 9.498], [5.782, -4.269, 9.498], [7.503, -5.639, 9.615], [7.503, -11.269, 9.615], [2.41, -8.454, 9.615], [2.41, -2.824, 9.615], [8.251, -9.726, 10.887], [8.257, -15.359, 10.89], [1.671, -6.918, 10.893], [1.656, -1.277, 10.892], [6.627, -7.127, 10.911], [6.619, -12.768, 10.886], [0.124, -8.437, 10.889], [0.112, -2.801, 10.88], [5.026, -11.282, 10.904], [5.028, -5.659, 10.899], [4.891, -8.469, 10.907], [4.89, -14.1, 10.886], [9.794, -5.62, 10.887], [9.801, -11.25, 10.88], [3.293, -9.952, 10.901], [3.301, -4.317, 10.886], [2.462, -8.451, 12.298], [2.438, -2.808, 12.272], [7.483, -5.616, 12.296], [7.457, -11.26, 12.25], [5.788, -9.858, 12.39], [5.805, -4.247, 12.357], [4.144, -7.074, 12.411], [4.104, -12.68, 12.341], [9.098, -7.046, 12.378], [9.095, -12.692, 12.355], [0.808, -9.889, 12.385], [0.828, -4.234, 12.334], [2.515, -5.626, 12.506], [2.47, -11.274, 12.541], [7.396, -8.429, 12.539], [7.44, -14.089, 12.524], [3.363, -9.736, 13.647], [3.351, -4.077, 13.617], [1.62, -7.126, 13.644], [1.582, -1.546, 13.659], [5.099, -8.403, 13.779], [5.066, -14.019, 13.674], [6.575, -6.907, 13.685], [6.578, -12.558, 13.621], [10.02, -11.287, 13.698], [9.988, -16.953, 13.784], [-0.099, -2.901, 13.722], [-0.057, -8.451, 13.728], [4.843, -5.542, 13.726], [4.834, -11.245, 13.705], [8.289, -9.968, 13.625], [8.331, -15.534, 13.699], [9.289, -23.725, 15.99], [10.636, -21.217, 16.007], [7.972, -21.423, 15.599], [5.341, -21.696, 16.249], [8.95, -19.018, 16.202], [6.386, -19.445, 16.348], [3.66, -19.686, 16.321], [10.064, -16.728, 16.479], [7.314, -17.225, 15.354], [4.681, -17.392, 16.361], [12.164, -23.313, 15.454], [8.33, -14.893, 15.816], [5.832, -15.139, 16.036], [3.267, -15.211, 15.663], [6.698, -12.645, 15.643], [4.115, -12.733, 15.956], [11.512, -18.739, 15.703], [2.56, -10.603, 15.363], [11.0, -14.356, 16.329], [10.557, -22.616, 18.353], [11.643, -20.268, 18.338], [9.018, -20.589, 18.477], [6.428, -20.874, 18.627], [10.088, -18.211, 18.594], [7.502, -18.42, 18.414], [4.87, -18.759, 18.59], [11.13, -15.786, 18.647], [8.484, -16.053, 18.468], [5.911, -16.353, 18.545], [3.263, -16.669, 18.578], [9.484, -13.664, 18.552], [6.94, -14.001, 18.188], [4.3, -14.317, 18.315], [7.869, -22.873, 17.962], [5.331, -11.984, 18.517], [2.698, -12.229, 18.097], [3.788, -21.167, 18.503], [12.144, -24.636, 18.485], [9.366, -23.501, 20.879], [10.409, -21.13, 20.879], [7.8, -21.427, 20.879], [5.192, -21.723, 20.879], [8.844, -19.056, 20.879], [6.235, -19.353, 20.879], [3.626, -19.649, 20.879], [9.887, -16.686, 20.879], [7.279, -16.982, 20.879], [4.67, -17.278, 20.879], [11.974, -23.205, 20.879], [8.322, -14.612, 20.879], [5.713, -14.908, 20.879], [3.105, -15.204, 20.879], [6.757, -12.538, 20.879], [4.148, -12.834, 20.879], [11.453, -18.76, 20.879], [2.583, -10.76, 20.879], [10.931, -14.315, 20.879], [10.583, -22.612, 23.249], [11.627, -20.242, 23.249], [9.018, -20.538, 23.249], [6.409, -20.834, 23.249], [10.061, -18.167, 23.249], [7.453, -18.464, 23.249], [4.844, -18.76, 23.249], [11.105, -15.797, 23.249], [8.496, -16.093, 23.249], [5.887, -16.39, 23.249], [3.279, -16.686, 23.249], [9.54, -13.723, 23.249], [6.931, -14.019, 23.249], [4.322, -14.315, 23.249], [7.974, -22.908, 23.249], [5.366, -11.945, 23.249], [2.757, -12.241, 23.249], [3.8, -21.13, 23.249], [12.148, -24.686, 23.249]]}, "structure_relaxed_by_DFT": {"cell_angstrom": [[0.0, -11.26, 0.0], [9.913, -5.63, 0.0], [0.0, 0.0, 28.749]], "elements": ["Mo", "Mo", "Mo", "Mo", "N", "N", "N", "N", "N", "N", "N", "N", "Mo", "Mo", "Mo", "Mo", "Mo", "Mo", "N", "N", "N", "N", "N", "N", "Mo", "Mo", "Mo", "Mo", "N", "N", "Mo", "Mo", "Mo", "Mo", "Mo", "Mo", "N", "N", "N", "N", "N", "N", "N", "N", "Mo", "Mo", "Mo", "Mo", "N", "N", "N", "N", "N", "N", "Mo", "Mo", "Mo", "Mo", "Mo", "Mo", "Mo", "Mo", "N", "N", "Mo", "Mo", "Mo", "Mo", "N", "N", "N", "N", "N", "N", "N", "N", "Mo", "Mo", "Mo", "Mo", "N", "N", "N", "N", "Mo", "Mo", "N", "N", "Mo", "Mo", "Mo", "Mo", "Mo", "Mo", "N", "N", "Zn", "Zn", "Zn", "Zn", "Zn", "Zn", "Zn", "Zn", "Zn", "Zn", "Zn", "Zn", "Zn", "Zn", "Zn", "Zn", "Zn", "Zn", "Zn", "Zn", "Zn", "Zn", "Zn", "Zn", "Zn", "Zn", "Zn", "Zn", "Zn", "Zn", "Zn", "Zn", "Zn", "Zn", "Zn", "Zn", "Zn", "Zn", "Zn", "Zn", "Zn", "Zn", "Zn", "Zn", "Zn", "Zn", "Zn", "Zn", "Zn", "Zn", "Zn", "Zn", "Zn", "Zn", "Zn", "Zn", "Zn", "Zn", "Zn", "Zn", "Zn", "Zn", "Zn", "Zn", "Zn", "Zn", "Zn", "Zn", "Zn", "Zn", "Zn", "Zn", "Zn", "Zn", "Zn", "Zn"], "positions_angstrom": [[2.439, -8.408, 6.731], [2.439, -2.779, 6.731], [7.474, -5.592, 6.731], [7.474, -11.222, 6.731], [5.965, -9.908, 6.703], [5.965, -4.278, 6.703], [3.948, -7.094, 6.704], [3.948, -12.724, 6.704], [7.589, -6.967, 5.5], [7.589, -12.597, 5.5], [2.324, -9.783, 5.5], [2.324, -4.153, 5.5], [2.497, -5.601, 6.699], [2.497, -11.231, 6.699], [7.417, -8.415, 6.699], [7.417, -14.045, 6.699], [5.124, -8.526, 7.994], [5.124, -14.155, 7.994], [3.274, -9.75, 8.051], [3.274, -4.12, 8.051], [6.64, -6.935, 8.051], [6.64, -12.564, 8.051], [0.992, -7.015, 6.776], [0.992, -1.385, 6.776], [0.04, -5.629, 8.04], [0.04, -11.259, 8.04], [9.874, -8.443, 8.04], [9.874, -14.073, 8.04], [8.922, -9.83, 6.777], [8.922, -15.46, 6.777], [4.79, -5.71, 7.994], [4.79, -11.34, 7.994], [7.367, -8.454, 9.38], [7.367, -14.084, 9.38], [2.546, -5.639, 9.38], [2.546, -11.269, 9.38], [0.826, -9.899, 9.497], [0.826, -4.269, 9.497], [9.088, -7.084, 9.497], [9.088, -12.714, 9.497], [4.131, -7.084, 9.498], [4.131, -12.714, 9.498], [5.782, -9.899, 9.498], [5.782, -4.269, 9.498], [7.503, -5.639, 9.615], [7.503, -11.269, 9.615], [2.41, -8.454, 9.615], [2.41, -2.824, 9.615], [8.254, -9.735, 10.883], [8.263, -15.366, 10.88], [1.661, -6.923, 10.882], [1.645, -1.287, 10.876], [6.61, -7.105, 10.918], [6.602, -12.744, 10.89], [0.098, -8.451, 10.884], [0.089, -2.822, 10.87], [4.996, -11.244, 10.918], [4.999, -5.624, 10.905], [4.901, -8.435, 10.925], [4.909, -14.063, 10.896], [9.815, -5.636, 10.863], [9.818, -11.265, 10.881], [3.288, -9.933, 10.913], [3.308, -4.293, 10.889], [2.441, -8.443, 12.278], [2.426, -2.815, 12.242], [7.475, -5.623, 12.246], [7.466, -11.253, 12.241], [5.79, -9.872, 12.378], [5.805, -4.266, 12.336], [4.139, -7.102, 12.394], [4.084, -12.696, 12.322], [9.104, -7.022, 12.353], [9.088, -12.668, 12.335], [0.787, -9.845, 12.374], [0.821, -4.23, 12.32], [2.516, -5.631, 12.464], [2.456, -11.276, 12.495], [7.409, -8.432, 12.512], [7.426, -14.085, 12.478], [3.375, -9.757, 13.628], [3.36, -4.11, 13.613], [1.59, -7.068, 13.622], [1.559, -1.534, 13.65], [5.096, -8.434, 13.738], [5.072, -14.042, 13.626], [6.574, -6.916, 13.688], [6.538, -12.581, 13.611], [9.989, -11.265, 13.674], [10.002, -16.925, 13.715], [-0.104, -2.868, 13.667], [-0.102, -8.423, 13.694], [4.838, -5.576, 13.651], [4.81, -11.277, 13.653], [8.29, -9.947, 13.633], [8.332, -15.51, 13.694], [9.299, -23.672, 16.037], [10.542, -21.218, 16.015], [7.91, -21.426, 15.62], [5.327, -21.697, 16.156], [8.921, -19.036, 16.123], [6.332, -19.409, 16.222], [3.642, -19.706, 16.179], [10.02, -16.756, 16.361], [7.341, -17.181, 15.356], [4.619, -17.402, 16.238], [12.001, -23.371, 15.556], [8.306, -14.834, 15.884], [5.776, -15.12, 15.996], [3.163, -15.277, 15.664], [6.762, -12.63, 15.654], [4.141, -12.783, 15.97], [11.543, -18.765, 15.725], [2.616, -10.681, 15.393], [10.966, -14.438, 16.179], [10.593, -22.64, 18.376], [11.674, -20.274, 18.211], [9.05, -20.591, 18.34], [6.45, -20.886, 18.454], [10.105, -18.235, 18.452], [7.503, -18.465, 18.324], [4.873, -18.787, 18.46], [11.157, -15.822, 18.497], [8.508, -16.106, 18.396], [5.918, -16.41, 18.395], [3.269, -16.695, 18.403], [9.548, -13.747, 18.408], [6.955, -14.049, 18.188], [4.343, -14.349, 18.3], [7.979, -22.937, 18.228], [5.387, -12.001, 18.344], [2.766, -12.267, 18.258], [3.824, -21.188, 18.376], [12.162, -24.685, 18.33], [9.385, -23.538, 20.712], [10.428, -21.167, 20.712], [7.82, -21.464, 20.712], [5.211, -21.76, 20.712], [8.863, -19.093, 20.712], [6.254, -19.39, 20.712], [3.646, -19.686, 20.712], [9.907, -16.723, 20.712], [7.298, -17.019, 20.712], [4.689, -17.315, 20.712], [11.994, -23.242, 20.712], [8.341, -14.649, 20.712], [5.733, -14.945, 20.712], [3.124, -15.241, 20.712], [6.776, -12.574, 20.712], [4.167, -12.871, 20.712], [11.472, -18.797, 20.712], [2.602, -10.797, 20.712], [10.95, -14.352, 20.712], [10.602, -22.649, 23.082], [11.646, -20.278, 23.082], [9.037, -20.575, 23.082], [6.428, -20.871, 23.082], [10.08, -18.204, 23.082], [7.472, -18.501, 23.082], [4.863, -18.797, 23.082], [11.124, -15.834, 23.082], [8.515, -16.13, 23.082], [5.906, -16.426, 23.082], [3.298, -16.723, 23.082], [9.559, -13.76, 23.082], [6.95, -14.056, 23.082], [4.341, -14.352, 23.082], [7.994, -22.945, 23.082], [5.385, -11.982, 23.082], [2.776, -12.278, 23.082], [3.82, -21.167, 23.082], [12.168, -24.723, 23.082]]}, "work_of_adhesion_is_capped": "The calculated work to part is larger than the metal's own work of cohesion, so the work of adhesion is the latter. The work to part is the interface's, and a margin of under about 0.1 J/m² doesn't settle which would break first.", "notes_on_the_results": {"warnings": ["Relaxed from where they part, the two sides would give 2.08 J/m². The work to part is less, since a side lies lower when it's relaxed as it was first made."]}, "run_times": ["search of a film's placings with PET-MAD (172 atoms): 154 s on 16 vCPUs (AMD EPYC).", "r²SCAN+rVV10 relaxation of a slab, 5 runs (76 to 172 atoms): 82 to 1,024 s each on 16 vCPUs (AMD EPYC, Intel Xeon)."]}